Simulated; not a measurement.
{"formula": "Sr2H2Po", "space_group": "I4/mmm", "property": "electric field gradients and quadrupole couplings", "method": {"name": "r²SCAN", "program": "dft", "known_error": "In our tests on 74 crystals, 83 quadrupole couplings of various elements lay typically 10% from the measured ones, and within 25% four times in five, though small ones can be far off."}, "notes": ["The gradients are for atoms at rest. Vzz is the tensor's principal value of largest size. A coupling is the size of eQVzz/h, for the isotope's tabulated quadrupole moment Q (Stone, IAEA, INDC(NDS)-0833, 2021).", "Spin–orbit coupling is left out, which can move the gradients at and beside Po. In our tests it moved some heavy elements' by next to nothing, and Bi's in Bi₂Se₃ by over half.", "We haven't compared a gradient at Po with measurement, so the known error doesn't cover it.", "Our tests had no ²H.", "The remaining notes are on the crystal's structure and ground state.", "Nearly all the compounds of Po from which the hull is built are copies of like elements' compounds, so a missing competing phase is likelier than usual.", "Without spin–orbit coupling, the gap in r²SCAN of a compound of Pb, Bi or Po can be far wider than the real one, as it is in PbTe and Bi₂Te₃.", "With spin–orbit coupling a gap in r²SCAN is usually too narrow, so it needn't be nearer the real one than the gap without."], "values": {"sites": {"Sr": {"Vzz_1e21_V_per_m2": 2.69, "asymmetry": 0.0, "isotope": "87Sr", "quadrupole_coupling_size_MHz": 19.8, "highest_NQR_line_MHz": 3.31}, "H": {"Vzz_1e21_V_per_m2": -0.052, "asymmetry": 0.0, "Vzz_axis": "along c", "isotope": "2H", "quadrupole_coupling_size_MHz": 0.0036, "highest_NQR_line_MHz": 0.0027}, "Po": {"Vzz_1e21_V_per_m2": 15.0, "asymmetry": 0.0}}}, "structure": {"cell": {"a": 4.247, "c": 13.07}, "sites": [["Sr", "4e", 0, 0, 0.3508], ["H", "4d", 0, 0.5, 0.25], ["Po", "2a", 0, 0, 0]], "relaxed_in": "r²SCAN", "starting_structure": "a guess, made by putting other elements into another crystal's structure, with its cell estimated from like compounds, by learned potentials and a fit to DFT's volumes"}, "ground_state": {"method": "r²SCAN", "program": "dft", "energy_above_hull_meV_per_atom": 0, "magnetic_order": "none"}, "run_times": {"this_property": ["r²SCAN single point with electric field gradients (5 atoms, 288 k-points): 7 s on 4 vCPUs (Intel Xeon)."]}}